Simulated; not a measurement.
{"series": "Guests making the same hops into vacancies of amorphous Hf₄₁Si₁₁N₄₈, in which only the guest changes", "guest": "B", "host": "amorphous Hf₄₁Si₁₁N₄₈", "what": "One B atom on a site of Hf, hopping into a vacancy of that site's element beside it. A real glass needn't diffuse by vacancies, which can close up, above all when it's warm.", "method": "Plane-wave PAW DFT in our DFT code, in neutral cells at the host's own lattice, with a Gaussian smearing of 0.1 eV and no vibrational terms. r²SCAN relaxed the atoms to about 0.025 eV/Å, and ran climbing-image elastic bands to 0.06, at the one k-point (¼, ¼, ¼) and without the program's default test that a top has only one unstable direction. Its energies are single points with a search for lower electronic states, on a shifted 2×2×2 mesh, with a smooth cutoff centred on 510 eV, and are extrapolated to no smearing. PBEsol and RPBE have the same structures, scaled to the host's volume in that functional, with no relaxation or search of their own, so a very low barrier can come out negative. They start from r²SCAN's state, or for a foreign guest from V to Ni afresh, with a moment on it.", "search": "The learned potential PET-MAD-S 1.6 tried 24 random vacancies, each with up to three of its nearest like atoms. 21 stayed open at both ends of a hop with a barrier, and each took its easiest such hop. r²SCAN ran 12 of them for the host's own atom, and these are among those that it confirmed. So they aren't a fair sample of all its sites, and probably favour that atom over a guest. A guest starts from that atom's band. The potential also relaxed three bowed paths for it, and r²SCAN ran the lowest that went another way, if that was about as low. Other neighbours' hops, and the vacancy's way back round the guest, weren't tried.", "definitions": "The substitution energy is that of exchanging a host atom for the guest, with both elements as reservoirs. It and the binding count from any lower state to which the host relaxed once its atom was put back (host_settled_by_eV). A vacancy's formation energy is against its own element too. The binding is positive where the guest makes the vacancy cheaper to form. The barrier is the path's top over its start. The activation over the host's own atom is the guest's barrier, less that atom's on the same hop and less the binding. An element's reference is its crystal, relaxed in each functional: α-rhombohedral B; hexagonal close-packed Hf. A rate is (kT/h) exp(−barrier/kT), with that prefactor assumed, for a guest that is already at the start. It ignores the hop back, and so is no rate of diffusion. Neighbours lie within 0.45 Å of the sum of the two covalent radii. Charges and volumes are Bader's, and are null where the program warned of unstable basins at or beside the guest, and for Be, whose charges proved erratic. Moments are Hirshfeld's, and in a host that is otherwise no magnet a small one on the cell alone may be an artefact. atoms_near lists those within 3.6 Å of the guest, by their x, y and z from it in Å. band is at the one k-point, and gives each image's distance of the guest from its start in Å, and its energy in eV. Of the other bands, an unfinished one was usually stopped as too high, so its top is no saddle, and one to no well ends under 0.05 eV below its top. band's_warnings are the program's own codes. estimated_change_at_a_relaxed_volume_eV comes from the pressures and the bulk modulus, and isn't included in any value.", "lab_check": "This sort of host hasn't been checked. In metallic glasses, changes between guests in the main method's mean activation over the host's own atom missed those in measured activation energies of diffusion by 105% of their size.", "known_errors": "Sites differ, and one guest's barriers in one host scatter by a median 60% of their mean. A missed path leaves a barrier too high. Twice as many bowed paths from another seed moved 48 barriers by a mean of 0.000 eV (0.0% of their mean size). Going from the one k-point to the mesh moved 1309 barriers of voids and vacancies by a mean of 0.05 eV (5% of their mean size), and a 3×3×3 mesh then moved 16 voids' barriers by a mean of 0.02 eV (1% of their mean size). VASP's r²SCAN, on the same structures, differed from 23 barriers by a mean of 0.005 eV (0.5% of their mean size). The test of a top's order left 13 voids' barriers unchanged, 12 of them in metallic glasses. Three more, in trial cells of nitrides, gave no comparison, as the repeat found a lower start. No larger cell was tried.", "the_host": {"cells": "3 periodic cells with no surface, chosen from four or five for a low energy and no strong Bragg peak, though so small a cell can be partly ordered or demixed. Learned potentials quenched them from the melt (NEP89, under 1 GPa, at about 600 K/ps; PET-MAD-S 1.6 at about 300 K/ps), with springs to keep hot anions from pairing. The learned PET-MAD-S 1.6 annealed each briefly and kept whichever of 430 or more local disturbances, swaps of unlike atoms among them, lowered it, and r²SCAN relaxed it to about zero stress. Such a glass can still settle further, and a deposited film can be more porous, less pure or crystalline.", "atoms_in_a_cell": {"Hf": 46, "N": 54, "Si": 12}, "in_r²SCAN_without_spin": {"density_g_cm3": 9.89, "one_cell's_rough_bulk_modulus_GPa": 170, "states_at_the_Fermi_level_per_eV_and_atom": 0.15, "mean_Bader_charges_e": {"Hf": 2.19, "N": -1.85, "Si": -0.09}}}, "over_the_hops": {"on_Hf_sites": {"substitution_energy_eV": {"count": 4, "mean": {"r²SCAN": 3.04, "PBEsol": 2.99, "RPBE": 2.59}, "r²SCAN's_range": [2.39, 3.44], "r²SCAN's_standard_error": 0.23, "methods'_agreement_beyond_0.05_eV": {"on_each_member's_sign": {"agree": 4, "disagree": 0}, "on_each_pair's_order": {"agree": 5, "disagree": 0, "too_close_to_tell": 1}}}, "binding_to_the_vacancy_eV": null, "barrier_eV": {"count": 3, "mean": {"r²SCAN": 1.41, "PBEsol": 1.34, "RPBE": 1.38}, "r²SCAN's_range": [1.24, 1.75], "r²SCAN's_standard_error": 0.17, "methods'_agreement_beyond_0.05_eV": {"on_each_member's_sign": {"agree": 3, "disagree": 0}, "on_each_pair's_order": {"agree": 2, "disagree": 0, "too_close_to_tell": 1}}}, "activation_over_the_host's_own_atom_eV": null}}, "hops": [{"hop": 1, "cell": 1, "between_sites_of": "Hf", "no_barrier": "From both sites the guest relaxed to within 1 Å of one place, so it makes no hop between them.", "left_the_site": "With no vacancy beside it, the guest slid 1.3 Å off the site.", "no_binding": "The guest's places with and without the vacancy are 2.6 Å apart, so the difference between two sites would count as binding.", "doubts": ["At the start, the guest lies over 1 Å from its place in the hop of the host's own atom."], "substitution_energy_eV": {"r²SCAN": 3.44, "PBEsol": 3.4, "RPBE": 3.04}, "barrier_of_the_host's_own_atom_eV": {"r²SCAN": 1.19, "PBEsol": 1.19, "RPBE": 1.15}, "vacancy's_formation_energy_with_no_guest_eV": {"r²SCAN": 2.81, "PBEsol": 3.36, "RPBE": 2.31}, "in_r²SCAN": {"with_no_vacancy": {"distance_from_the_site_Å": 1.3, "neighbours": {"Hf": {"count": 3, "shortest_Å": 2.49, "mean_Å": 2.61}, "N": {"count": 2, "shortest_Å": 1.47, "mean_Å": 1.48}, "Si": {"count": 1, "shortest_Å": 2.16, "mean_Å": 2.16}}, "charge_e": 1.15, "volume_Å³": 6.2, "moment_μB": 0.0}, "at_the_start": {"neighbours": {"N": {"count": 3, "shortest_Å": 1.49, "mean_Å": 1.53}, "Si": {"count": 1, "shortest_Å": 2.32, "mean_Å": 2.32}}, "charge_e": 2.24, "volume_Å³": 2.5, "moment_μB": 0.0, "atoms_near": "N 0.40 -1.43 0.05; N -0.97 0.45 -1.05; N 0.25 1.38 0.77; Si -1.29 1.92 -0.15; N 2.79 -0.23 0.99; Si -0.09 -2.84 1.08; Hf -0.02 0.95 -2.99; Hf -0.12 -2.64 -1.72; N 1.52 2.14 -1.98; Hf 1.51 2.98 -0.16; N 0.31 -1.13 3.15; Si -2.90 -1.44 0.96; Hf -2.51 -0.76 -2.15; N -0.51 -1.17 -3.19"}}}, {"hop": 2, "cell": 1, "between_sites_of": "Hf", "left_the_site": "With no vacancy beside it, the guest slid 1.1 Å off the site.", "no_binding": "The guest's places with and without the vacancy are 1.0 Å apart, so the difference between two sites might count as binding.", "doubts": ["At the start, the guest lies over 1 Å from its place in the hop of the host's own atom.", "Some of these results are doubtful; see the notes after them."], "barrier_eV": {"r²SCAN": 1.24, "PBEsol": 1.14, "RPBE": 1.18}, "end_over_start_eV": {"r²SCAN": -0.95, "PBEsol": -1.4, "RPBE": -0.93}, "substitution_energy_eV": {"r²SCAN": 3.05, "PBEsol": 2.96, "RPBE": 2.67}, "barrier_of_the_host's_own_atom_eV": {"r²SCAN": 1.35, "PBEsol": 1.35, "RPBE": 1.36}, "vacancy's_formation_energy_with_no_guest_eV": {"r²SCAN": 2.23, "PBEsol": 2.63, "RPBE": 1.91}, "log10_of_the_hop's_rate_per_s": {"100 °C": {"r²SCAN": -3.8, "PBEsol": -2.5, "RPBE": -3.1, "spread": 1.3}, "400 °C": {"r²SCAN": 3.9, "PBEsol": 4.6, "RPBE": 4.3, "spread": 0.7}}, "in_r²SCAN": {"with_no_vacancy": {"distance_from_the_site_Å": 1.1, "neighbours": {"Hf": {"count": 3, "shortest_Å": 2.46, "mean_Å": 2.61}, "N": {"count": 2, "shortest_Å": 1.46, "mean_Å": 1.5}, "Si": {"count": 1, "shortest_Å": 2.11, "mean_Å": 2.11}}, "charge_e": 0.9, "volume_Å³": 7.9, "moment_μB": 0.0}, "at_the_start": {"neighbours": {"Hf": {"count": 3, "shortest_Å": 2.36, "mean_Å": 2.76}, "N": {"count": 1, "shortest_Å": 1.38, "mean_Å": 1.38}, "Si": {"count": 1, "shortest_Å": 1.93, "mean_Å": 1.93}}, "charge_e": -0.01, "volume_Å³": 13.9, "moment_μB": 0.0, "atoms_near": "N -0.86 1.08 -0.12; Si 1.10 -1.21 -1.03; Hf -0.11 0.84 -2.20; N 1.46 2.37 0.27; Hf -2.61 -1.06 -0.68; N -2.55 -0.63 1.34; Hf 2.78 0.95 -0.67; Hf 2.29 -1.86 1.29; N 2.70 0.08 1.75; Hf -2.82 1.47 0.93; Hf -0.50 3.28 0.40; N -2.01 -0.27 -2.79"}, "at_the_top": {"neighbours": {"Hf": {"count": 3, "shortest_Å": 2.32, "mean_Å": 2.44}, "Si": {"count": 1, "shortest_Å": 1.97, "mean_Å": 1.97}}, "charge_e": -1.22, "volume_Å³": 19.0, "moment_μB": 0.0, "atoms_near": "Si 0.83 -0.89 -1.55; N 1.47 0.60 1.44; Hf 1.32 -1.49 1.18; Hf -0.95 1.31 -1.89; Hf 1.87 1.56 -0.60; N 0.25 3.02 0.03; N -2.40 1.84 -0.48; N 0.34 -3.38 0.55; Hf -3.42 -0.47 -0.61; N 0.97 2.17 -2.64"}, "moving_most_across_the_top": "the guest", "at_the_end": {"neighbours": {"Hf": {"count": 4, "shortest_Å": 2.55, "mean_Å": 2.69}, "N": {"count": 3, "shortest_Å": 1.44, "mean_Å": 1.47}}, "charge_e": 2.22, "volume_Å³": 2.2, "moment_μB": 0.0}, "jump_Å": 4.36, "neighbours_left_behind": 5, "other_atoms_that_moved_over_1_Å": [], "band": [[0.0, 0.0], [0.4, 0.05], [1.3, 0.07], [1.1, 1.22], [1.8, -0.04], [2.0, 0.74], [2.5, 0.5], [3.4, -0.79], [3.6, -0.68], [3.8, -0.16], [4.4, -0.98]], "band's_warnings": ["neb_end_point"], "other_bands'_tops_eV": ["1.22"], "moved_with_spin": false, "rise_in_the_cell's_pressure_from_start_to_top_GPa": -0.62, "estimated_change_at_a_relaxed_volume_eV": {"barrier": 0.01}}, "notes_on_the_results": {"doubts": ["At the end, the guest lies over 1 Å from its place in the hop of the host's own atom."]}}, {"hop": 3, "cell": 2, "between_sites_of": "Hf", "no_binding": "Beside the vacancy the guest led to an arrangement that is lower for the host's own atom too, and that gain would count as binding.", "doubts": ["Some of these results are doubtful; see the notes after them."], "barrier_eV": {"r²SCAN": 1.75, "PBEsol": 1.68, "RPBE": 1.8}, "end_over_start_eV": {"r²SCAN": -0.1, "PBEsol": -0.03, "RPBE": 0.07}, "substitution_energy_eV": {"r²SCAN": 3.28, "PBEsol": 3.11, "RPBE": 2.69}, "barrier_of_the_host's_own_atom_eV": {"r²SCAN": 2.84, "PBEsol": 2.73, "RPBE": 2.54}, "log10_of_the_hop's_rate_per_s": {"100 °C": {"r²SCAN": -10.8, "PBEsol": -9.8, "RPBE": -11.5, "spread": 1.7}, "400 °C": {"r²SCAN": 0.0, "PBEsol": 0.6, "RPBE": -0.4, "spread": 1.0}}, "in_r²SCAN": {"with_no_vacancy": {"distance_from_the_site_Å": 0.8, "neighbours": {"Hf": {"count": 3, "shortest_Å": 2.81, "mean_Å": 2.93}, "N": {"count": 2, "shortest_Å": 1.45, "mean_Å": 1.47}, "Si": {"count": 1, "shortest_Å": 2.1, "mean_Å": 2.1}}, "charge_e": 1.32, "volume_Å³": 5.5, "moment_μB": 0.0}, "at_the_start": {"neighbours": {"Hf": {"count": 2, "shortest_Å": 2.87, "mean_Å": 2.94}, "N": {"count": 2, "shortest_Å": 1.41, "mean_Å": 1.42}, "Si": {"count": 1, "shortest_Å": 2.19, "mean_Å": 2.19}}, "charge_e": 1.75, "volume_Å³": 4.3, "moment_μB": 0.0, "atoms_near": "N 0.62 -1.26 -0.13; N -1.31 0.52 -0.12; Si 1.00 1.79 0.78; Hf -1.92 1.33 1.67; Si 0.31 0.54 2.82; Hf -2.82 -0.91 -0.45; Hf 2.79 -1.43 -0.54; Hf 1.03 -2.33 1.91; Si -1.56 -1.12 2.54; N 2.50 -0.07 -2.10; N -1.85 -2.03 -1.85; Hf 0.04 -3.06 -1.28; N 2.90 -1.37 1.59"}, "at_the_top": {"neighbours": {"Hf": {"count": 2, "shortest_Å": 2.6, "mean_Å": 2.72}, "N": {"count": 3, "shortest_Å": 1.38, "mean_Å": 1.6}}, "charge_e": 2.13, "volume_Å³": 3.1, "moment_μB": 0.0, "atoms_near": "N -0.04 -0.89 1.05; N -0.99 0.76 -0.76; N 1.72 0.21 -0.96; Hf 0.51 1.35 -2.17; Hf -2.47 -0.65 -1.23; N -1.07 2.40 1.64; Hf -0.19 -0.67 3.13; Hf -1.00 -2.88 1.13; N -2.72 -1.85 0.34; Hf 3.24 1.42 0.05"}, "moving_most_across_the_top": "N, 5.3 Å from the guest", "at_the_end": {"neighbours": {"Hf": {"count": 4, "shortest_Å": 2.81, "mean_Å": 2.89}, "N": {"count": 3, "shortest_Å": 1.44, "mean_Å": 1.49}}, "charge_e": 2.23, "volume_Å³": 2.2, "moment_μB": 0.0, "cell's_moment_μB": 0.3}, "jump_Å": 3.92, "neighbours_left_behind": 3, "other_atoms_that_moved_over_1_Å": ["N 1.4"], "band": [[0.0, 0.0], [0.5, 1.06], [1.4, 1.5], [1.9, 0.9], [2.0, 0.97], [2.5, 1.09], [3.1, 1.6], [3.2, 1.79], [3.4, 1.13], [3.7, 0.57], [3.9, -0.06]], "other_bands'_tops_eV": ["2.83"], "moved_with_spin": false, "rise_in_the_cell's_pressure_from_start_to_top_GPa": -0.51, "estimated_change_at_a_relaxed_volume_eV": {"barrier": 0.0}}, "notes_on_the_results": {"doubts": ["At the start, a host atom lies over 1 Å from its place in the hop of the host's own atom.", "At the end, the guest lies over 1 Å from its place in the hop of the host's own atom."]}}, {"hop": 4, "cell": 3, "between_sites_of": "Hf", "left_the_site": "With no vacancy beside it, the guest slid 1.2 Å off the site.", "no_binding": "The guest's places with and without the vacancy are 2.0 Å apart, so the difference between two sites would count as binding.", "barrier_eV": {"r²SCAN": 1.25, "PBEsol": 1.21, "RPBE": 1.15}, "end_over_start_eV": {"r²SCAN": -0.42, "PBEsol": -0.42, "RPBE": -0.38}, "substitution_energy_eV": {"r²SCAN": 2.39, "PBEsol": 2.5, "RPBE": 1.96}, "barrier_of_the_host's_own_atom_eV": {"r²SCAN": 1.84, "PBEsol": 1.82, "RPBE": 1.55}, "vacancy's_formation_energy_with_no_guest_eV": {"r²SCAN": 2.15, "PBEsol": 2.54, "RPBE": 1.77}, "log10_of_the_hop's_rate_per_s": {"100 °C": {"r²SCAN": -4.0, "PBEsol": -3.4, "RPBE": -2.7, "spread": 1.3}, "400 °C": {"r²SCAN": 3.8, "PBEsol": 4.1, "RPBE": 4.5, "spread": 0.7}}, "in_r²SCAN": {"with_no_vacancy": {"distance_from_the_site_Å": 1.2, "neighbours": {"Hf": {"count": 4, "shortest_Å": 2.51, "mean_Å": 2.72}, "N": {"count": 3, "shortest_Å": 1.44, "mean_Å": 1.47}}, "charge_e": 2.22, "volume_Å³": 2.2, "moment_μB": 0.0}, "at_the_start": {"neighbours": {"Hf": {"count": 2, "shortest_Å": 2.61, "mean_Å": 2.65}, "N": {"count": 3, "shortest_Å": 1.45, "mean_Å": 1.49}}, "charge_e": 2.24, "volume_Å³": 2.2, "moment_μB": 0.0, "cell's_moment_μB": 0.7, "atoms_near": "N 0.62 0.94 -0.92; N -1.40 0.41 0.37; N 0.78 -1.29 0.08; Hf -1.46 1.07 -1.89; Hf 2.35 -0.42 -1.25; N -1.68 -2.47 0.53; Hf -2.99 -1.03 0.10; Hf -0.09 -3.07 -0.80; N 2.29 -0.05 2.27; Hf -1.50 2.21 1.85; Hf 2.25 -1.90 1.57; N 0.34 2.07 2.64; N -0.28 -1.43 3.12; Hf 1.78 2.57 -1.60"}, "at_the_top": {"neighbours": {"Hf": {"count": 2, "shortest_Å": 2.57, "mean_Å": 2.6}, "N": {"count": 2, "shortest_Å": 1.39, "mean_Å": 1.4}}, "charge_e": 2.07, "volume_Å³": 3.4, "moment_μB": 0.0, "cell's_moment_μB": 0.7, "atoms_near": "N 0.87 0.08 -1.08; N -1.37 -0.32 -0.02; N 0.42 0.90 1.91; Hf -1.56 1.32 1.55; Hf -1.11 0.02 -2.40; Hf 2.41 -1.45 -1.42; N 1.36 -2.85 -0.33; N 2.55 -1.10 1.62; Hf 1.12 -0.74 3.00; Hf 2.13 1.55 -2.11; Hf -2.69 -2.01 -0.37; N -1.72 3.05 0.32"}, "moving_most_across_the_top": "N, 2.1 Å from the guest", "at_the_end": {"neighbours": {"Hf": {"count": 3, "shortest_Å": 2.66, "mean_Å": 2.85}, "N": {"count": 3, "shortest_Å": 1.48, "mean_Å": 1.49}}, "charge_e": 2.25, "volume_Å³": 2.3, "moment_μB": 0.0, "cell's_moment_μB": 0.8}, "jump_Å": 2.15, "neighbours_left_behind": 3, "other_atoms_that_moved_over_1_Å": [], "band": [[0.0, 0.0], [0.4, 0.85], [0.9, 0.96], [1.2, 1.21], [1.3, 0.58], [1.7, 0.69], [2.0, 0.28], [2.1, -0.39]], "other_bands'_tops_eV": ["1.21"], "moved_with_spin": false, "rise_in_the_cell's_pressure_from_start_to_top_GPa": 0.5, "estimated_change_at_a_relaxed_volume_eV": {"barrier": 0.02}}}], "run_times": ["r²SCAN relaxations and elastic bands in our DFT code, for a hop into a vacancy, 3 runs (111 atoms): 30 to 61 s each on one H200.", "searches for lower electronic states, and single points in r²SCAN, PBEsol and RPBE, in our DFT code, 4 runs (111 atoms): 88 to 155 s each on one H200.", "a search for paths on the learned potential PET-MAD-S 1.6, 4 runs (111 atoms): 596 to 899 s each on 4 vCPUs (AMD EPYC, Intel Xeon).", "r²SCAN relaxations and elastic bands in our DFT code, for a hop into a vacancy, 5 runs (111 atoms): 19 to 138 s each on one H100.", "searches for lower electronic states, and single points in r²SCAN, PBEsol and RPBE, in our DFT code, 11 runs (111 to 112 atoms): 36 to 173 s each on one H100.", "r²SCAN relaxations in our DFT code, of a guest on the host's site, 4 runs (112 atoms): 284 to 426 s each on 8 vCPUs (AMD EPYC 9755).", "r²SCAN relaxation of an element's crystal in our DFT code, 2 runs (2 to 12 atoms): 8 to 15 s each on 8 vCPUs (AMD EPYC).", "PBEsol relaxation of an element's crystal in our DFT code, 2 runs (2 to 12 atoms): 7 to 10 s each on 8 vCPUs (AMD EPYC).", "RPBE relaxation of an element's crystal in our DFT code, 2 runs (2 to 12 atoms): 7 to 11 s each on 8 vCPUs (AMD EPYC)."]}